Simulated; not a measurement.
{"material": "amorphous SiO₂/largely crystalline HfO₂ with an oxide layer of Sm", "family": "dipole layers between amorphous silica and largely crystalline hafnia", "design": {"dopant": "Sm", "codopant": null, "share": 50}, "added_cations_1e14_per_cm2": {"Sm": 7.26}, "method": "Learned potentials made this structure. NEP89 quenched the two films, and PET-MAD relaxed them, and then, with every mass set to 25 u, melted the middle of the stack at 5000 K, held it at 3200 K for 4.5 ps, cooled it to 1400 K in 9 ps and then to 100 K, and relaxed it. r²SCAN in our DFT code at 500 eV (PAW, Γ point, dipole correction) then relaxed it for up to 12 steps, towards 0.12 eV/Å. Atoms tagged 0 stayed where the potentials put them, and those tagged 2 moved as one body. The undoped stacks' and crystalline oxides' values were calculated beforehand in our DFT code, with the same PAW files. A threshold shift is the vacuum step of a blank, which is the same stack with a layer of HfO₂, less this stack's. The learned potential is poor for open 4f shells, so it melted Y in place of Sm, and only the DFT relaxation tells the two apart. There Sm is trivalent, with its 4f electrons held in the core, so their levels are left out of the gap.", "check_against_measurements": "This method missed its check: for six elements, differences between mean shifts were 0.32 V off, where 0.25 was allowed and predicting no change gives 0.44. That supports a large change's direction, and not its size. The other quantities are unchecked. No measured shift was compared for Sm.", "limits": "There is no silicon channel, gate metal or fixed charge, and the layer was put at the interface by hand. The potentials have no explicit long-range electrostatics. PET-MAD's energies favour large dipoles more than r²SCAN's do, so it probably exaggerates differences between layers. The slab's free faces can set its gap. The melt's height is fixed by an assumed volume for each oxide, which the added thickness mostly repeats.", "note": "This is one small glass. Its step scatters from glass to glass by 0.6 to 1.2 V, depending on the layer, so only the mean of many is a prediction. A state's shares are as our DFT code divides it among the atoms, and another division would give other shares.", "caution": "Some of these results are doubtful; see the notes after them.", "zero_of_the_shifts": "The blank only adds HfO₂ to HfO₂, which should shift nothing, yet its vacuum step lies 0.26 ± 0.05 V from that of the stack with no layer, for an unknown cause. So the zero of these shifts is unsure by about that much, and those from the blank were mostly more negative than the measured ones.", "threshold_shift_of_all_cells_V": {"mean": -0.612, "standard_error": 0.08, "cells": 127, "mean_from_the_stack_with_no_layer": -0.344}, "r2SCAN": {"vacuum_step_hafnia_less_silica_eV": 0.61, "slab_gap_eV": 3.163, "highest_filled_state_shares": {"O": 0.93, "Si": 0.0, "Hf": 0.06, "Sm": 0.0}, "lowest_empty_state_shares": {"O": 0.65, "Si": 0.29, "Hf": 0.0, "Sm": 0.06}, "threshold_shift_V": -1.712, "largest_force_left_eV_per_angstrom": 0.076, "dopants": {"Sm": {"effective_coordination_number": 5.32, "oxygen_bond_angstrom": 2.316, "share_of_its_oxygens_on_Si": 0.36, "share_of_its_oxygens_on_Hf": 0.61}}, "Si_O_Si_bridges": 44, "oxygens_on_one_Si": 8, "O_O_bonds": 0}, "structure_from_the_learned_potentials": {"cell_angstrom": [10.5, 10.5, 29.0], "elements": "O Si O Si O O Si Si O Si O Si O O O O Si O O O O Si Si O O O Si O O O O O Si O O O O Si O O O O Si O O Si Si Si O O O Si O O Si O O O O O O Si Si O O O O O Si Si Si Si O O O O O Hf O Hf O Hf O O O O Hf O O O Hf O O O Hf Hf O O O O O Hf O O O Hf O O O O O Hf Hf Hf Hf Hf Hf O O Hf O O O O Hf Hf O Hf O O Hf O Hf O O O O Hf Hf Hf O O O O O Sm O O O O Sm Sm O O Sm O Sm O Sm O Sm O Sm O", "tags": "11000111100000111010100001100110101010001001010000001100100111111111110012121112111122121221121111122122122212211212212221221212222211112212121111111111111111111111", "positions_angstrom": [[0.12, 0.766, 14.536], [5.156, 1.808, 10.254], [5.775, 4.204, 5.419], [0.482, 7.724, 6.062], [7.397, 4.171, 7.429], [2.995, 4.13, 9.892], [5.9, 9.727, 10.993], [1.921, 8.629, 11.936], [7.308, 4.104, 12.423], [7.151, 4.893, 5.982], [1.87, 5.605, 8.298], [2.647, 4.184, 8.308], [4.549, 8.046, 6.32], [10.038, 4.964, 7.294], [6.51, 2.342, 9.435], [7.634, 5.095, 9.985], [6.489, 6.19, 9.55], [0.224, 9.252, 5.518], [7.031, 10.104, 9.877], [6.677, 8.81, 7.433], [5.59, 0.781, 11.483], [1.114, 0.074, 5.971], [10.056, 5.0, 5.663], [2.691, 8.866, 8.223], [0.391, 0.531, 7.339], [1.044, 7.315, 11.593], [4.118, 4.597, 10.986], [0.072, 7.45, 7.638], [1.223, 1.496, 5.189], [10.149, 6.221, 9.78], [0.776, 1.515, 12.002], [8.544, 4.627, 5.158], [3.374, 9.769, 9.51], [0.797, 4.043, 5.182], [3.442, 5.271, 12.287], [3.434, 2.932, 5.474], [3.972, 0.891, 9.444], [5.918, 7.465, 6.951], [4.088, 4.281, 7.573], [10.306, 6.548, 5.18], [3.291, 8.036, 12.566], [8.363, 1.619, 7.524], [0.286, 5.98, 8.318], [9.372, 3.173, 10.92], [2.669, 10.062, 6.024], [8.404, 4.398, 11.286], [9.507, 0.617, 8.146], [7.537, 9.067, 8.779], [5.611, 6.534, 8.244], [2.092, 7.518, 6.01], [8.942, 9.605, 8.251], [4.738, 3.371, 6.376], [8.756, 0.916, 12.137], [9.934, 1.05, 9.66], [7.131, 2.637, 7.914], [1.788, 3.089, 7.436], [9.286, 5.588, 12.02], [5.706, 2.26, 7.147], [6.842, 6.506, 6.014], [2.588, 6.527, 14.566], [4.714, 9.041, 10.076], [9.853, 1.61, 11.18], [3.595, 6.56, 13.329], [7.364, 7.601, 9.658], [5.29, 5.746, 10.607], [2.241, 9.606, 10.663], [6.212, 8.818, 12.239], [2.697, 0.993, 13.963], [1.25, 0.702, 13.368], [10.01, 6.893, 11.284], [1.808, 2.898, 5.798], [3.081, 8.616, 6.658], [3.639, 0.129, 18.239], [1.992, 8.986, 23.838], [0.177, 3.942, 18.944], [5.492, 8.984, 23.834], [5.486, 5.253, 20.164], [0.247, 6.084, 19.404], [8.922, 0.08, 20.173], [3.743, 2.587, 23.4], [2.091, 0.14, 20.246], [1.846, 9.556, 18.584], [8.896, 10.308, 16.224], [9.826, 7.726, 15.606], [3.745, 4.056, 22.009], [7.244, 4.055, 22.018], [5.404, 3.866, 17.868], [2.001, 6.543, 23.782], [5.957, 2.782, 16.313], [0.242, 4.059, 22.021], [7.241, 2.582, 23.404], [8.398, 1.852, 17.769], [5.907, 8.092, 16.649], [8.991, 6.542, 23.789], [3.897, 6.479, 19.644], [3.807, 1.514, 19.692], [2.12, 2.707, 19.742], [0.423, 8.127, 18.832], [1.089, 5.787, 17.542], [1.996, 3.735, 23.83], [7.246, 1.33, 21.818], [6.982, 1.039, 16.313], [3.75, 6.585, 21.824], [0.234, 1.333, 21.823], [5.664, 2.602, 19.387], [5.495, 5.174, 22.306], [0.24, 9.305, 22.024], [7.245, 6.583, 21.827], [8.412, 2.28, 15.153], [3.74, 9.304, 22.017], [8.99, 3.734, 23.838], [7.175, 6.345, 19.618], [1.984, 3.902, 17.997], [3.743, 7.836, 23.41], [0.071, 2.054, 19.829], [0.242, 7.838, 23.417], [8.992, 5.175, 22.314], [6.926, 10.402, 18.121], [5.493, 1.291, 23.77], [7.242, 7.835, 23.414], [3.741, 1.33, 21.818], [5.426, 0.133, 20.173], [7.244, 9.302, 22.02], [5.493, 6.54, 23.783], [9.929, 1.638, 16.329], [0.24, 2.587, 23.408], [3.654, 2.632, 17.714], [5.493, 10.418, 22.301], [0.244, 6.585, 21.832], [8.99, 8.986, 23.842], [1.99, 10.422, 22.307], [5.489, 3.733, 23.83], [5.234, 9.265, 18.195], [5.077, 0.032, 16.142], [5.648, 7.747, 19.51], [8.965, 5.599, 20.193], [1.99, 1.295, 23.774], [8.99, 10.422, 22.307], [7.38, 1.434, 19.701], [1.995, 5.175, 22.308], [8.249, 7.552, 18.385], [8.988, 1.292, 23.781], [6.867, 5.324, 17.816], [2.054, 5.618, 20.144], [4.782, 3.111, 11.174], [9.109, 9.54, 18.29], [3.792, 5.162, 18.068], [1.228, 2.66, 16.549], [7.494, 7.817, 14.399], [1.069, 9.555, 12.986], [7.731, 6.9, 16.412], [7.117, 6.834, 12.582], [3.29, 8.085, 18.587], [8.782, 2.708, 20.243], [9.184, 9.344, 14.173], [5.157, 6.726, 13.73], [3.065, 1.027, 16.157], [0.319, 0.649, 18.233], [1.37, 7.4, 16.114], [7.003, 0.142, 14.385], [7.346, 2.008, 13.268], [1.92, 9.556, 16.542], [5.562, 8.947, 14.598], [9.052, 8.029, 11.911]]}, "structure_after_r2SCAN": {"cell_angstrom": [10.5, 10.5, 29.0], "elements": "O Si O Si O O Si Si O Si O Si O O O O Si O O O O Si Si O O O Si O O O O O Si O O O O Si O O O O Si O O Si Si Si O O O Si O O Si O O O O O O Si Si O O O O O Si Si Si Si O O O O O Hf O Hf O Hf O O O O Hf O O O Hf O O O Hf Hf O O O O O Hf O O O Hf O O O O O Hf Hf Hf Hf Hf Hf O O Hf O O O O Hf Hf O Hf O O Hf O Hf O O O O Hf Hf Hf O O O O O Sm O O O O Sm Sm O O Sm O Sm O Sm O Sm O Sm O", "tags": "11000111100000111010100001100110101010001001010000001100100111111111110012121112111122121221121111122122122212211212212221221212222211112212121111111111111111111111", "positions_angstrom": [[0.186, 0.818, 14.504], [5.128, 1.794, 10.217], [5.775, 4.204, 5.419], [0.482, 7.724, 6.062], [7.397, 4.171, 7.429], [2.991, 4.055, 9.867], [5.877, 9.72, 10.939], [1.933, 8.612, 11.933], [7.305, 4.225, 12.389], [7.151, 4.893, 5.982], [1.87, 5.605, 8.298], [2.647, 4.184, 8.308], [4.549, 8.046, 6.32], [10.038, 4.964, 7.294], [6.499, 2.341, 9.422], [7.668, 5.121, 9.974], [6.501, 6.181, 9.532], [0.224, 9.252, 5.518], [7.026, 10.121, 9.851], [6.677, 8.81, 7.433], [5.534, 0.756, 11.429], [1.114, 0.074, 5.971], [10.056, 5.0, 5.663], [2.691, 8.866, 8.223], [0.391, 0.531, 7.339], [1.098, 7.285, 11.532], [4.113, 4.561, 10.945], [0.072, 7.45, 7.638], [1.223, 1.496, 5.189], [10.15, 6.184, 9.761], [0.737, 1.498, 11.939], [8.544, 4.627, 5.158], [3.37, 9.772, 9.491], [0.797, 4.043, 5.182], [3.372, 5.231, 12.188], [3.434, 2.932, 5.474], [3.948, 0.898, 9.392], [5.918, 7.465, 6.951], [4.088, 4.281, 7.573], [10.306, 6.548, 5.18], [3.286, 8.01, 12.608], [8.363, 1.619, 7.524], [0.286, 5.98, 8.318], [9.313, 3.135, 10.89], [2.669, 10.062, 6.024], [8.443, 4.413, 11.275], [9.507, 0.617, 8.146], [7.537, 9.067, 8.779], [5.611, 6.534, 8.244], [2.092, 7.518, 6.01], [8.942, 9.605, 8.251], [4.738, 3.371, 6.376], [8.701, 0.879, 12.119], [9.916, 1.043, 9.648], [7.131, 2.637, 7.914], [1.788, 3.089, 7.436], [9.404, 5.532, 12.004], [5.706, 2.26, 7.147], [6.842, 6.506, 6.014], [2.496, 6.35, 14.458], [4.724, 9.036, 9.984], [9.799, 1.578, 11.177], [3.54, 6.462, 13.282], [7.358, 7.602, 9.635], [5.285, 5.695, 10.551], [2.28, 9.591, 10.67], [6.169, 8.795, 12.16], [2.752, 0.904, 13.732], [1.245, 0.679, 13.286], [10.062, 6.86, 11.263], [1.808, 2.898, 5.798], [3.081, 8.616, 6.658], [3.496, 0.003, 18.13], [1.827, 8.75, 23.696], [0.002, 3.748, 18.852], [5.328, 8.748, 23.692], [5.297, 5.039, 20.002], [0.026, 5.92, 19.296], [8.798, -0.125, 20.013], [3.578, 2.351, 23.258], [1.915, -0.036, 20.114], [1.729, 9.427, 18.439], [8.783, 10.365, 16.064], [9.676, 7.739, 15.624], [3.58, 3.82, 21.867], [7.08, 3.819, 21.876], [5.227, 3.71, 17.797], [1.836, 6.307, 23.64], [5.764, 2.669, 16.178], [0.077, 3.823, 21.879], [7.077, 2.346, 23.262], [8.232, 1.807, 17.667], [5.882, 7.974, 16.585], [8.827, 6.306, 23.647], [3.746, 6.33, 19.51], [3.659, 1.357, 19.595], [1.974, 2.545, 19.689], [0.379, 7.945, 18.7], [0.84, 5.586, 17.439], [1.831, 3.499, 23.688], [7.082, 1.094, 21.676], [6.845, 0.961, 16.244], [3.586, 6.348, 21.682], [0.07, 1.097, 21.681], [5.531, 2.387, 19.268], [5.33, 4.938, 22.164], [0.075, 9.069, 21.882], [7.081, 6.347, 21.685], [8.311, 2.321, 15.051], [3.576, 9.068, 21.875], [8.826, 3.498, 23.696], [7.027, 6.119, 19.502], [1.836, 3.804, 17.981], [3.579, 7.6, 23.269], [-0.05, 1.865, 19.736], [0.077, 7.602, 23.276], [8.828, 4.939, 22.172], [6.829, 10.266, 17.996], [5.329, 1.055, 23.628], [7.078, 7.599, 23.272], [3.577, 1.094, 21.676], [5.256, -0.115, 20.012], [7.08, 9.066, 21.878], [5.329, 6.304, 23.642], [9.806, 1.665, 16.269], [0.076, 2.351, 23.266], [3.49, 2.524, 17.688], [5.329, 10.182, 22.159], [0.08, 6.349, 21.69], [8.826, 8.75, 23.7], [1.826, 10.186, 22.165], [5.325, 3.496, 23.689], [5.108, 9.151, 18.146], [4.976, -0.076, 16.116], [5.531, 7.55, 19.371], [8.786, 5.331, 20.09], [1.826, 1.059, 23.633], [8.826, 10.186, 22.166], [7.277, 1.265, 19.587], [1.831, 4.939, 22.166], [8.259, 7.209, 18.303], [8.824, 1.056, 23.639], [6.717, 5.095, 17.726], [1.891, 5.422, 19.956], [4.796, 3.091, 11.16], [9.003, 9.318, 18.058], [3.647, 5.066, 17.905], [1.107, 2.658, 16.452], [7.422, 7.766, 14.289], [1.013, 9.528, 12.92], [7.647, 6.618, 16.255], [7.076, 6.744, 12.479], [3.185, 7.951, 18.43], [8.662, 2.501, 20.178], [9.084, 9.376, 14.051], [5.098, 6.557, 13.679], [2.897, 0.988, 16.038], [0.223, 0.548, 18.056], [1.267, 7.248, 16.071], [6.868, 0.109, 14.303], [7.147, 2.041, 13.21], [1.818, 9.448, 16.394], [5.387, 8.864, 14.527], [9.079, 7.994, 11.811]]}, "notes_on_the_results": {"known_limit": "Where our DFT code holds a lanthanide's 4f shell in the core, it uses pslibrary's PAW files with an added f projector. That projector was set by agreement with VASP, so a repeat in VASP isn't wholly independent. "}, "run_times": ["melt and quench of 2 cells with the learned potential PET-MAD, 64 runs (164 atoms): 2,172 to 5,386 s each on 4 vCPUs (AMD EPYC, Intel Xeon).", "r²SCAN relaxation in our DFT code, 128 runs (164 atoms): 154 to 1,190 s each on 16 vCPUs (AMD EPYC, Intel Xeon).", "HSE06 single point in our DFT code, 4 runs (164 atoms): 457 to 624 s each on 16 vCPUs (AMD EPYC)."]}